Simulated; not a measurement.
{"series": "abstraction by a radical, as the face changes (reaction: H(g) + SiH₃* → SiH₂* + H₂(g); crystal: 4H-SiC; cover of the other sites: H; other atom's group: H)", "what_changes": "the face", "about": "These values are gathered from the members' own records, and the series may have further members that aren't given here. A pair of members is compared in the methods that have both. The methods disagree on it if two put it in opposite orders, each by more than any stated margin, and it's otherwise too close to tell if one is within that margin. Signs are counted likewise. A percentage is null where the mean size is within the margin. Agreement between methods doesn't show that they're right.", "quantities": [{"quantity": "the largest rise on the whole way from the reactants to the products, any desorption included, in eV", "methods_and_checks": [{"for": ["(000-1) with bilayer steps, at a surface Si atom at a step's edge", "(0001), at a surface Si atom"], "about": "Plane-wave PAW DFT on slabs in the DFT code, with no zero-point terms. A learned potential proposed the structures, r²SCAN+rVV10 converged them, and any other method is a single point on those. This sort of step missed our check against measurements. Against 3 measured activation energies for an H atom to take hydrogen from silicon or diamond, with zero-point terms added and the lowest of our mechanisms for each, r²SCAN+rVV10 was off by 0.15 eV on average (131% of their mean size), and too low in each. Most of that error is diamond's, as silicon has almost no barrier. RPBE has no dispersion term, so can put a state that dispersion binds, as it does a large adsorbed molecule, far too high. The methods' agreement is therefore also counted without it. A value “on a cluster” is a hybrid's on the slab, corrected to the named method on a cluster that is cut from it, and so isn't independent of that hybrid's."}, {"for": ["(0001) with bilayer steps, at a surface C atom at a step's edge", "(11-20), at a surface Si atom"], "about": "Plane-wave PAW DFT on slabs in the DFT code, with no zero-point terms. A learned potential proposed the structures, r²SCAN+rVV10 converged them, and any other method is a single point on those. This sort of step missed our check against measurements. Against 3 measured activation energies for an H atom to take hydrogen from silicon or diamond, with zero-point terms added and the lowest of our mechanisms for each, r²SCAN+rVV10 was off by 0.15 eV on average (131% of their mean size), and too low in each. Most of that error is diamond's, as silicon has almost no barrier. RPBE has no dispersion term, so can put a state that dispersion binds, as it does a large adsorbed molecule, far too high. The methods' agreement is therefore also counted without it."}], "members": [{"member": "(000-1) with bilayer steps, at a surface Si atom at a step's edge", "note": "No saddle was found.", "r²SCAN+rVV10": 0.04, "CCSD(T) on a cluster": 0.04, "HSE06-D3(BJ)": 0.06, "rev-vdW-DF2": 0.05, "RPBE": 0.0, "ωB97M-V": 0.04}, {"member": "(0001) with bilayer steps, at a surface C atom at a step's edge", "note": "No saddle was found.", "r²SCAN+rVV10": 0.0}, {"member": "(0001), at a surface Si atom", "note": "No saddle was found.", "r²SCAN+rVV10": 0.03, "HSE06-D3(BJ)": 0.06, "rev-vdW-DF2": 0.05, "RPBE": 0.0, "ωB97M-V": 0.05}, {"member": "(11-20), at a surface Si atom", "note": "No path was found."}], "agreement": {"margin": 0.03, "all methods but CCSD(T) on a cluster and RPBE": {"on_each_member's_sign": {"agree": 1, "disagree": 0, "too_close_to_tell": 1}, "on_each_pair's_order": {"agree": 0, "disagree": 0, "too_close_to_tell": 1}}, "all methods": {"on_each_member's_sign": {"agree": 0, "disagree": 0, "too_close_to_tell": 2}, "on_each_pair's_order": {"agree": 0, "disagree": 0, "too_close_to_tell": 1}}, "HSE06-D3(BJ) against r²SCAN+rVV10": {"on_each_member's_sign": {"agree": 1, "disagree": 0, "too_close_to_tell": 1}, "on_each_pair's_order": {"agree": 0, "disagree": 0, "too_close_to_tell": 1}, "mean_difference": 0.025, "mean_absolute_difference_as_percent_of_the_mean_size": 71.4, "mean_absolute_difference_in_changes_between_members_as_percent_of_their_mean_size": null}, "rev-vdW-DF2 against r²SCAN+rVV10": {"on_each_member's_sign": {"agree": 1, "disagree": 0, "too_close_to_tell": 1}, "on_each_pair's_order": {"agree": 0, "disagree": 0, "too_close_to_tell": 1}, "mean_difference": 0.015, "mean_absolute_difference_as_percent_of_the_mean_size": 42.9, "mean_absolute_difference_in_changes_between_members_as_percent_of_their_mean_size": null}, "ωB97M-V against r²SCAN+rVV10": {"on_each_member's_sign": {"agree": 1, "disagree": 0, "too_close_to_tell": 1}, "on_each_pair's_order": {"agree": 0, "disagree": 0, "too_close_to_tell": 1}, "mean_difference": 0.01, "mean_absolute_difference_as_percent_of_the_mean_size": 28.6, "mean_absolute_difference_in_changes_between_members_as_percent_of_their_mean_size": null}, "RPBE against r²SCAN+rVV10": {"on_each_member's_sign": {"agree": 0, "disagree": 0, "too_close_to_tell": 2}, "on_each_pair's_order": {"agree": 0, "disagree": 0, "too_close_to_tell": 1}, "mean_difference": -0.035, "mean_absolute_difference_as_percent_of_the_mean_size": 100.0, "mean_absolute_difference_in_changes_between_members_as_percent_of_their_mean_size": null}}}, {"quantity": "the reaction energy, in eV", "methods_and_checks": [{"for": ["(000-1) with bilayer steps, at a surface Si atom at a step's edge", "(0001), at a surface Si atom"], "about": "Plane-wave PAW DFT on slabs in the DFT code, with no zero-point terms. A learned potential proposed the structures, r²SCAN+rVV10 converged them, and any other method is a single point on those. This sort of step missed our check against measurements. Against 3 measured activation energies for an H atom to take hydrogen from silicon or diamond, with zero-point terms added and the lowest of our mechanisms for each, r²SCAN+rVV10 was off by 0.15 eV on average (131% of their mean size), and too low in each. Most of that error is diamond's, as silicon has almost no barrier. RPBE has no dispersion term, so can put a state that dispersion binds, as it does a large adsorbed molecule, far too high. The methods' agreement is therefore also counted without it. A value “on a cluster” is a hybrid's on the slab, corrected to the named method on a cluster that is cut from it, and so isn't independent of that hybrid's."}, {"for": ["(0001) with bilayer steps, at a surface C atom at a step's edge", "(11-20), at a surface Si atom"], "about": "Plane-wave PAW DFT on slabs in the DFT code, with no zero-point terms. A learned potential proposed the structures, r²SCAN+rVV10 converged them, and any other method is a single point on those. This sort of step missed our check against measurements. Against 3 measured activation energies for an H atom to take hydrogen from silicon or diamond, with zero-point terms added and the lowest of our mechanisms for each, r²SCAN+rVV10 was off by 0.15 eV on average (131% of their mean size), and too low in each. Most of that error is diamond's, as silicon has almost no barrier. RPBE has no dispersion term, so can put a state that dispersion binds, as it does a large adsorbed molecule, far too high. The methods' agreement is therefore also counted without it."}], "members": [{"member": "(000-1) with bilayer steps, at a surface Si atom at a step's edge", "r²SCAN+rVV10": -0.87, "CCSD(T) on a cluster": -0.77, "HSE06-D3(BJ)": -0.78, "rev-vdW-DF2": -0.95, "RPBE": -0.91, "ωB97M-V": -0.71}, {"member": "(0001) with bilayer steps, at a surface C atom at a step's edge", "r²SCAN+rVV10": -1.07, "HSE06-D3(BJ)": -0.92, "rev-vdW-DF2": -1.16, "RPBE": -1.09, "ωB97M-V": -0.84}, {"member": "(0001), at a surface Si atom", "r²SCAN+rVV10": -0.92, "CCSD(T) on a cluster": -0.8, "HSE06-D3(BJ)": -0.82, "rev-vdW-DF2": -0.99, "RPBE": -0.96, "ωB97M-V": -0.74}, {"member": "(11-20), at a surface Si atom", "r²SCAN+rVV10": -0.88, "HSE06-D3(BJ)": -0.78, "rev-vdW-DF2": -0.96, "RPBE": -0.92, "ωB97M-V": -0.69}], "agreement": {"margin": 0.03, "all methods but CCSD(T) on a cluster and RPBE": {"on_each_member's_sign": {"agree": 4, "disagree": 0}, "on_each_pair's_order": {"agree": 3, "disagree": 0, "too_close_to_tell": 3}}, "all methods": {"on_each_member's_sign": {"agree": 4, "disagree": 0}, "on_each_pair's_order": {"agree": 3, "disagree": 0, "too_close_to_tell": 3}}, "HSE06-D3(BJ) against r²SCAN+rVV10": {"on_each_member's_sign": {"agree": 4, "disagree": 0}, "on_each_pair's_order": {"agree": 5, "disagree": 0, "too_close_to_tell": 1}, "mean_difference": 0.11, "mean_absolute_difference_as_percent_of_the_mean_size": 11.8, "mean_absolute_difference_in_changes_between_members_as_percent_of_their_mean_size": 28.1}, "rev-vdW-DF2 against r²SCAN+rVV10": {"on_each_member's_sign": {"agree": 4, "disagree": 0}, "on_each_pair's_order": {"agree": 4, "disagree": 0, "too_close_to_tell": 2}, "mean_difference": -0.08, "mean_absolute_difference_as_percent_of_the_mean_size": 8.6, "mean_absolute_difference_in_changes_between_members_as_percent_of_their_mean_size": 9.4}, "ωB97M-V against r²SCAN+rVV10": {"on_each_member's_sign": {"agree": 4, "disagree": 0}, "on_each_pair's_order": {"agree": 4, "disagree": 0, "too_close_to_tell": 2}, "mean_difference": 0.19, "mean_absolute_difference_as_percent_of_the_mean_size": 20.3, "mean_absolute_difference_in_changes_between_members_as_percent_of_their_mean_size": 34.4}, "RPBE against r²SCAN+rVV10": {"on_each_member's_sign": {"agree": 4, "disagree": 0}, "on_each_pair's_order": {"agree": 5, "disagree": 0, "too_close_to_tell": 1}, "mean_difference": -0.035, "mean_absolute_difference_as_percent_of_the_mean_size": 3.7, "mean_absolute_difference_in_changes_between_members_as_percent_of_their_mean_size": 9.4}, "CCSD(T) on a cluster against r²SCAN+rVV10": {"on_each_member's_sign": {"agree": 2, "disagree": 0}, "on_each_pair's_order": {"agree": 0, "disagree": 0, "too_close_to_tell": 1}, "mean_difference": 0.11, "mean_absolute_difference_as_percent_of_the_mean_size": 12.3, "mean_absolute_difference_in_changes_between_members_as_percent_of_their_mean_size": 40.0}}}]}